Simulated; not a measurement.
{"formula": "SrCa5O6", "space_group": "C2/m", "property": "point defect", "of": {"defect": "interstitial Ca"}, "method": {"name": "HSE06 supercell at one k-point, with the atoms held where r²SCAN left them after a search in PBEsol, and corrected for its size", "program": "VASP 6.6.1, with our DFT code for the band gap and the permittivities, and pydefect 0.10.1 for the correction", "known_error": "This sort of defect wasn't checked systematically, but donors' levels deeper than 0.1 eV were 0.3 eV from measured ones on average, and anion vacancies' 0.5 eV."}, "notes": ["Charges from +2 to 0 were calculated, in a supercell of 60 atoms whose images lie 9.7 Å apart. There, at one mean-value k-point, away from Γ, VASP relaxed seven defect structures with PBEsol, and then, with r²SCAN, the best at each charge that the defect held. A relaxation stops, often at its first step in the second functional, once it is predicted to gain under 4 meV more in the first or 8 meV in the second, and that gain is counted. One that runs out of steps may have up to 50 meV left. The size correction (after Kumagai and Oba) uses a static permittivity of 15.3 to 15.6 by axis.", "Only its likeliest places were calculated, so a lower one may have been missed. Only the nearest neighbours are listed, so longer bonds may be left out.", "The remaining notes are on the crystal's structure and ground state.", "The gap in r²SCAN is typically 20 to 30% too narrow, by our tests."], "caution": "Some of these results are doubtful; see the notes after them.", "values": {"host_band_gap_eV": 5.19, "stable_charges": null, "transition_levels": [{"charges": "+2/0", "above_valence_band_eV": null, "below_conduction_band_eV": null}]}, "structure": {"cell": {"a": 5.954, "b": 10.314, "c": 5.949, "beta": 109.48}, "sites": [["Sr", "2a", 0, 0, 0], ["Ca", "2d", 0, 0.5, 0.5], ["Ca", "4g", 0, 0.3334, 0], ["Ca", "4h", 0, 0.1683, 0.5], ["O", "4i", 0.2582, 0, 0.7435], ["O", "8j", 0.2433, 0.3281, 0.7462]], "relaxed_in": "r²SCAN", "starting_structure": "a calculated one from the Alexandria database"}, "ground_state": {"method": "r²SCAN", "program": "our DFT code", "energy_above_hull_meV_per_atom": 19, "magnetic_order": "none"}, "notes_on_the_results": {"notes": ["VASP then ran HSE06 on four of the defect's structures and on the perfect cell, with the atoms held. Those are the states that were stable in r²SCAN or might become so, and the hybrid hasn't tested any other charge. The valence-band top is the perfect cell's highest level, moved by r²SCAN's step from its k-point to the true top, and the gap of 5.2 eV is HSE06's by our DFT code.", "A carrier is widely spread in the hybrid. In so small a cell its exchange with itself and the size correction then make its level too deep, so that isn't settled.", "As the Fermi level rises through the gap, the defect's charge seems to go from +2 to 0. (+2/0) isn't settled, and came out 5.05 eV above the valence-band top and 0.14 eV below the conduction-band bottom. It takes more than one electron at once, but there the charge +1 lies 0.01 eV higher by a hydrogen-like estimate, so near that a negative U isn't shown. No negative state was found to be stable in the gap.", "Counting from the valence-band top, the study from r²SCAN's energies, in the same gap, has (+2/+1) shallow, about 0.13 eV from the conduction-band bottom by a hydrogen-like model; (+1/0) shallow, about 0.032 eV from the conduction-band bottom by a hydrogen-like model.", "At a charge of +2, it has 4 O at 2.12 Å and 4 Ca at 2.55 to 2.58 Å. At a charge of 0, it has 4 O at 2.14 to 2.18 Å, 3 Ca at 2.51 Å and 1 Sr at 2.57 Å.", "At a charge of 0 a carrier has a wide orbital, which in so small a cell gains up to 0.15 eV too much by exchange with itself, so it may be bound that much less.", "No run was made at a negative charge, since the search stops where PBEsol shows no level of the defect's own for more electrons, so such a state isn't ruled out.", "These further numbers aren't settled. Another state at a charge of +1 isn't counted, since some of the charge is in a band. If it is counted, then by HSE06's own states, at +2, +1 and 0, (+2/+1) lies 0.42 eV below the conduction-band bottom. The energy of so spread an electron depends on the cell. At its one k-point, the perfect crystal's lowest empty level lies 0.30 eV above the conduction-band bottom, and the electron gains up to 0.15 eV by exchange with itself.", "HSE06 often makes so wide a gap too narrow, by a few tenths of an eV or, in the widest, by over 2 eV, so levels may lie further from one edge or both than is given, and one just inside the true gap may be missed."]}, "run_times": {"this_property": ["Our DFT code, r²SCAN single point (12 atoms, 60 k-points): 9 s on 4 vCPUs (AMD EPYC).", "Our DFT code, HSE06 single point with band energies (12 atoms, 36 k-points, bands at 1 k-point): 34 s on 16 vCPUs (AMD EPYC).", "Our DFT code, r²SCAN single point with band energies (12 atoms, 5×5×5 k-mesh, bands at 4 k-points): 13 s on 4 vCPUs (AMD EPYC).", "Our DFT code, r²SCAN DFPT Γ-point phonons, permittivity and Born charges with their ground state (12 atoms, 60 k-points, further k-points of its own for the field's response): 26 s on 16 vCPUs (AMD EPYC).", "pydefect, finite-size charge corrections, 10 runs: 2 to 3 s each on 4 vCPUs (AMD EPYC), summing to 26 s.", "Its runs, timed or not, include those on the perfect crystal, and the semilocal search for the defect's structures."]}}